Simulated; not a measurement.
{"formula": "VTc", "space_group": "Pm-3m", "property": "optical response and colour of a metal", "method": {"name": "r²SCAN", "program": "dft", "known_error": "In our tests on 21 metals, its reflectance near 633 nm missed the measured one by 4 percentage points in the median, but by 19 to 28 in copper, TiN and AuAl₂, and in an earlier test by 38 in VN."}, "notes": ["The spectrum is that of independent particles, without local fields or spin–orbit coupling. The free electrons' damping isn't calculated, but taken as 0.1 eV. The transitions between bands are smeared by 0.1 eV, and their lifetimes, which would smooth peaks and dips, are left out.", "A reflectance is a flat surface's at normal incidence, and the colour is that of its mirror reflection in daylight. They and ε are means over polarisations. The film is free-standing and has that mean ε, and the sunlight is AM1.5G. The sphere is far smaller than the wavelength, and a value for a range is a mean over photon energy. The dip is the lowest clear local minimum from 390 to 750 nm, and its place is only rough.", "The lowest plasmon is taken as the first energy at which ε₁ rises through zero with an ε₂ under 2, or under 5 if that zero is sharp. The strongest peak of energy loss can lie far higher. Over 8 eV ε₁ often grazes zero, so the plasmon can be many eV wide, and another zero could have counted. Its energy hasn't been tested against measurement."], "values": {"unscreened_plasma_energy_of_free_electrons_eV": 5.47, "lowest_plasmon_eV": 11.05, "interband_onset_eV": null, "reflectance_percent": {"450 nm": 59, "550 nm": 60, "633 nm": 56, "650 nm": 55}, "permittivity_at_633_nm": {"ε1": 11, "ε2": 29}, "dip_in_reflectance": {"wavelength_nm": 670, "reflectance_percent": 55}, "interband_ε2": {"0.5 eV": 42, "0.75 eV": 110, "1 eV": 73, "1.25 eV": 39, "1.5 eV": 27, "2 eV": 29, "3 eV": 32, "5 eV": 15}, "colour_CIELAB": {"L*": 81, "a*": -2, "b*": 0, "C*": 2}, "sunlight_absorbed_by_an_opaque_piece_percent": 36, "daylight_through_a_10_nm_film_percent": 12, "absorption_of_a_small_sphere_in_water_um2_per_um3": {"400 to 700 nm": 7.3, "700 to 1350 nm": 3.8}, "mean_interband_ε2_from_800_to_2500_nm": 64}, "structure": {"cell": {"a": 3.006}, "sites": [["V", "1a", 0, 0, 0], ["Tc", "1b", 0.5, 0.5, 0.5]], "relaxed_in": "r²SCAN", "starting_structure": "a measured one from the Crystallography Open Database"}, "ground_state": {"method": "r²SCAN", "program": "dft", "energy_above_hull_meV_per_atom": 0, "magnetic_order": "none"}, "notes_on_the_results": {"notes": ["The mean ε₁ first rises through zero at 0.55 eV, but with an ε₂ of 61 that is too damped to count as a plasmon. The lowest zero that is sharp, or has little loss, is the plasmon at 11.05 eV.", "Up to 8 eV, the mean ε₂ of the transitions between bands has local peaks of 147 at 0.8 eV, 42 at 3.4 eV and 5.3 at 7.5 eV. It is already over 1 at 0.3 eV, the lowest energy that is looked at, so no onset is given. A clear window, in which it stays under 1 just above the plasmon, is looked for only where the plasmon lies under 5 eV.", "The absorption of a small sphere of it in water has no strong, clear peak between 0.5 and 5 eV, but rises to 24 μm² per μm³ by 5 eV. The sphere's plasmon needs ε₁ near −3.5 and a small ε₂."]}, "run_times": {"this_property": ["r²SCAN single point with independent-particle optics (2 atoms, 2,000 k-points, 20 empty bands): 21 s on 4 vCPUs (AMD EPYC)."]}}